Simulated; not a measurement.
{"step": "Ru(acac)2* → Ru(CH3C(O)CHC(CH2)O)(acac)* + H*", "abbreviations": {"acac": "acetylacetonate, C5H7O2"}, "face": "Ru(0001)", "about": "Part of a network of reactions for the thermal atomic layer deposition of Ru on itself. The slab was cut from the crystal at rev-vdW-DF2's lattice (a = 2.711, c = 4.276 Å), and is 6.4 Å thick, with its lowest 50% of atoms held. In rev-vdW-DF2's tests of this slab with Cl, CO and an adatom, a finer k-mesh than the energies' moved an energy of adsorption by up to 0.01 eV (0.5%), a wider cell (where the site was the same) by 0.01 eV (0.6%), and more held layers by 0.07 eV (3.3%), where the percentages are of those energies' mean size.", "method": "Plane-wave PAW DFT in our DFT code. rev-vdW-DF2 made the structures and vibrations, from starts that learned potentials proposed, and r²SCAN+rVV10, optB88-vdW and RPBE are single points on those structures. optB88-vdW is close kin to rev-vdW-DF2, so their agreement shows little, and RPBE has no dispersion, so it binds large fragments too weakly. A star marks what is adsorbed. Each fragment is alone in its cell on a clean face, where a film that grows is crowded and rough. Energies are electronic, with no zero-point energy unless they say so. The slab is Ru100, with its lowest 50 atoms held, in a cell of 1.59 nm² by 25 Å, with a dipole correction. Its k-mesh is 2×2 shifted for structures and 3×3 shifted for energies, which are extrapolated from a Gaussian smearing of 0.2 eV. Each energy had a search for lower electronic states. rev-vdW-DF2's also tested for a magnet, and the other methods have spin only where it found one. Wavenumbers are with the slab held still, so by the reduced mass the stretch of a bond to one of its atoms is too low, by up to about half where that atom is much the lighter. Reactants and products are each at their lowest found, and apart, from runs that aren't among those timed here. Atoms count as bonded within 1.22 times the sum of their covalent radii plus 0.1 Å, and hollows of different stacking aren't told apart.", "search": "The learned potential PET-MAD began 18 scans and 40 guesses with the bonds half made, and refined the lowest, which it also tried at 24 other places. Another learned potential climbed from 32 copies of the lowest tops. DFT tried 3 of the lowest paths, and a lower one may exist. Moves between sites and conformers are taken to be faster than the step. One calculator jumped between all these structures, which is the likely cause of any warning on its trajectory's energy.", "known_errors": ["Against 15 barriers of small molecules on Ru, Rh, Ir and NiAl, derived from measurements (three are those of functionals that match molecular beams, one of them RPBE), the mean absolute error was 0.41 eV (46% of the mean size) in rev-vdW-DF2, 0.50 (55%) in r²SCAN+rVV10, 0.35 (39%) in optB88-vdW and 0.16 (18%) in RPBE. On average rev-vdW-DF2 put the 7 from the gas 0.56 eV (77%) too low, the 5 splittings on the surface 0.29 eV (31%) too low and the 3 recombinations 0.28 eV (22%) too high. In rev-vdW-DF2, 29 differences between them of over 0.2 eV (0.87 on average) were 58% off, and 86% had the right sign. So rev-vdW-DF2 missed our pass mark (0.2 eV and 25%, with differences under 50% off and 85% right in sign). RPBE met it. Trends between faces are barely tested. No measured case had a halogen, a precursor or a large ligand, or was on Mo or a silicide.", "In all 26 whole reactions that were checked against tabulated enthalpies (of metal halides, carbonyls and RuO₄), all four methods put the way from the gaseous precursor to the film too far uphill, by a mean 1.6 to 1.9 eV a molecule (47% to 57% of the mean size). Their spread doesn't show this error, and how it's shared among the steps is unknown.", "A random 162 steps were searched again on PET-MAD alone, about three times as hard and from another seed. In rev-vdW-DF2 its top was over 0.1 eV lower (about 14% of a typical barrier) in 24, and that much higher in 11. Only 10 of the lower ones were converged saddles that lead to the products, and those were at most 0.5 eV lower.", "As a test of the program alone, VASP made r²SCAN+rVV10 single points on the same structures for 1099 steps of smaller fragments without spin. Its barriers differed from our DFT code's by a mean 0.004 eV (0.6% of their mean size), and by at most 0.03."], "outcome": "The top is a saddle that was converged on DFT's forces, with a negative curvature along its mode. DFT relaxations from its two sides gave the structures before and after it. Those could stop at 0.05 eV/Å, so either may be a shelf and no true minimum.", "top_above_the_reactants_eV": {"rev-vdW-DF2": 0.23, "r²SCAN+rVV10": 0.16, "optB88-vdW": 0.32, "RPBE": 0.34, "range": "0.18 eV, 69% of their mean size (0.16 eV without RPBE)"}, "reaction_energy_eV": {"rev-vdW-DF2": -0.67, "r²SCAN+rVV10": -0.81, "optB88-vdW": -0.61, "RPBE": -0.55, "range": "0.26 eV, 39% of their mean size (0.20 eV without RPBE)", "signs": "agree"}, "rates": {"about": "By transition-state theory, at kT/h over the highest in free energy of the top and the two sides, with no tunnelling, diffusion or count of equivalent paths. Where two fragments meet, a constant is per site, and is to be multiplied by both coverages. The adsorbate's atoms vibrate harmonically on a rigid slab, with imaginary modes and those under 50 cm⁻¹ raised to that, which understates the entropy of what is loosely bound.", "°C": [200, 300, 400], "forward": {"rev-vdW-DF2_zero_point_change_to_the_top_eV": -0.14, "rev-vdW-DF2_prefactor_over_the_top_at_300_°C_per_s": "7.9e+12", "log10_rate_constant_per_s": {"rev-vdW-DF2": [11.9, 12.1, 12.3], "r²SCAN+rVV10": [12.7, 12.8, 12.9], "optB88-vdW": [11.0, 11.3, 11.6], "RPBE": [10.7, 11.1, 11.5], "range": [2.0, 1.7, 1.4], "range_without_RPBE": [1.7, 1.5, 1.3]}}, "backward": {"rev-vdW-DF2_zero_point_change_to_the_top_eV": -0.01, "rev-vdW-DF2_prefactor_over_the_top_at_300_°C_per_s": "5.8e+12", "log10_rate_constant_per_s": {"rev-vdW-DF2": [3.2, 4.9, 6.1], "r²SCAN+rVV10": [2.6, 4.4, 5.7], "optB88-vdW": [2.9, 4.7, 5.9], "RPBE": [3.3, 5.0, 6.2], "range": [0.7, 0.6, 0.5], "range_without_RPBE": [0.6, 0.5, 0.4]}}}, "in_rev-vdW-DF2": {"apart": {"Ru(acac)2*": "Ru to 3 Ru; C to 1 Ru (×6); O to 1 Ru (×4)", "Ru(CH3C(O)CHC(CH2)O)(acac)*": "Ru to 3 Ru; C to 1 Ru (×4); O to 1 Ru (×3); C to 2 Ru", "H*": "H to 3 Ru"}, "along_the_path": {"before": {"eV_against_the_top_on_the_structures_mesh": -0.04, "parting_C2–H4_Å": 1.2, "bonded": "Ru to 3 Ru; C to 1 Ru (×6); H to 1 Ru; O to 1 Ru (×4); C to 2 Ru"}, "top": {"eV_against_the_top_on_the_structures_mesh": 0.0, "parting_C2–H4_Å": 1.4, "bonded": "Ru to 3 Ru; C to 1 Ru (×6); H to 1 Ru; O to 1 Ru (×4); C to 2 Ru"}, "after": {"eV_against_the_top_on_the_structures_mesh": -0.56, "parting_C2–H4_Å": 2.27, "bonded": "Ru to 3 Ru; C to 1 Ru (×4); H to 3 Ru; O to 1 Ru (×4); C to 2 Ru"}}, "at_the_top": {"bonds_to_the_slab_Å": {"Ru1–Ru(s)": [2.51, 2.61, 2.71], "C2–Ru(s)": [2.32], "H4–Ru(s)": [1.74], "C6–Ru(s)": [2.37], "O7–Ru(s)": [2.11], "C8–Ru(s)": [2.2], "C10–Ru(s)": [2.38], "O15–Ru(s)": [2.13], "C20–Ru(s)": [2.21], "O21–Ru(s)": [2.32], "C22–Ru(s)": [2.48, 2.5], "C24–Ru(s)": [2.22], "O29–Ru(s)": [2.35]}, "own_bonds_Å": {"C2–H4": 1.4, "C2–C6": 1.46, "Ru1–O7": 2.06, "C6–O7": 1.37, "C6–C8": 1.45, "C8–C10": 1.43, "C10–C11": 1.51, "Ru1–O15": 2.04, "C10–O15": 1.37, "C16–C20": 1.52, "Ru1–O21": 2.05, "C20–O21": 1.39, "C20–C22": 1.46, "C22–C24": 1.46, "C24–C25": 1.52, "Ru1–O29": 2.07, "C24–O29": 1.4}, "bader_charge_e": -1.32, "bader_charges_e": {"Ru1": 0.91, "C2": -0.09, "C6": 0.48, "O7": -1.02, "C8": -0.1, "C10": 0.47, "C11": 0.01, "O15": -1.02, "C16": 0.03, "C20": 0.41, "O21": -1.01, "C22": -0.14, "C24": 0.4, "C25": 0.04, "O29": -1.01}, "work_function_eV": {"clean": 5.29, "with_it": 4.18}, "d_band_centre_of_the_bonded_atoms_when_clean_eV": -1.46, "largest_move_of_a_slab_atom_Å": 0.19, "wavenumbers_cm-1": "730i 65 88 93 121 125 171 172 180 202 212 219 239 247 250 257 259 262 269 277 280 291 308 313 365 375 389 417 426 441 458 497 541 544 593 613 655 660 775 781 813 836 862 862 890 936 981 990 992 1001 1005 1046 1065 1083 1103 1124 1186 1212 1241 1265 1269 1341 1344 1357 1374 1378 1400 1403 1405 1418 1423 1423 1450 1655 2800 2896 2898 2924 2958 2966 2994 3010 3011 3027 3034 3051 3074", "structure_Å": "Ru1 0.00 0.00 2.01; C2 -1.52 4.09 2.47; H3 -2.39 4.46 3.02; H4 -1.52 5.10 1.49; H5 -0.56 4.40 2.92; C6 -1.56 2.68 2.13; O7 -0.35 2.03 2.10; C8 -2.80 1.93 2.27; H9 -3.63 2.49 2.70; C10 -2.99 0.52 2.23; C11 -4.22 -0.07 2.86; H12 -4.56 -0.99 2.34; H13 -5.05 0.65 2.88; H14 -3.97 -0.39 3.89; O15 -1.99 -0.42 2.16; C16 4.13 0.23 3.03; H17 4.39 1.26 2.73; H18 5.03 -0.39 2.97; H19 3.77 0.27 4.07; C20 3.03 -0.30 2.13; O21 1.96 0.59 2.09; C22 2.83 -1.75 2.14; H23 3.69 -2.27 2.56; C24 1.64 -2.58 2.12; C25 1.65 -3.79 3.05; H26 2.62 -4.31 3.01; H27 0.86 -4.50 2.76; H28 1.46 -3.45 4.09; O29 0.35 -2.04 2.07; Ru(s) 0.98 -0.72 -0.19; Ru(s) -0.29 1.67 0.02; Ru(s) -1.74 -0.75 0.06; Ru(s) -1.71 3.99 0.17; Ru(s) -3.17 1.61 0.12; Ru(s) 3.70 -0.71 0.07; Ru(s) 2.36 1.61 0.05; Ru(s) 2.34 -3.06 0.08; Ru(s) -0.35 -3.04 0.06"}}, "notes": ["Whatever has over nine atoms other than H is in a wider cell than the rest. Each energy is taken against its own cell's clean slab."], "run_times": ["a search for a fragment's poses with the learned potential PET-MAD (129 atoms): 462 s on 16 vCPUs (AMD EPYC).", "a search for a step's saddles with the learned potential PET-MAD (129 atoms): 927 s on 16 vCPUs (AMD EPYC).", "rev-vdW-DF2 search for a saddle and its ends in our DFT code, with the learned potential PET-MAD choosing the steps (129 atoms): 1,900 s on 16 vCPUs (AMD EPYC).", "rev-vdW-DF2 relaxation of a slab in our DFT code (100 atoms): 82 s on 16 vCPUs (AMD EPYC).", "rev-vdW-DF2 single point on a slab in our DFT code, with a search for lower electronic states, 3 runs (100 to 129 atoms): 47 to 1,221 s each on 16 vCPUs (AMD EPYC).", "r²SCAN+rVV10 single point on a slab in our DFT code, with a search for lower electronic states, 2 runs (100 to 129 atoms): 266 to 371 s each on 16 vCPUs (AMD EPYC).", "optB88-vdW single point on a slab in our DFT code, with a search for lower electronic states, 2 runs (100 to 129 atoms): 78 to 150 s each on 16 vCPUs (AMD EPYC).", "RPBE single point on a slab in our DFT code, with a search for lower electronic states, 2 runs (100 to 129 atoms): 54 to 140 s each on 16 vCPUs (AMD EPYC).", "searches for saddles and their ends with a learned potential, and not DFT (129 atoms): 16 s on one shared H100.", "rev-vdW-DF2 force constants of an adsorbate by finite differences in our DFT code, 5 runs (129 atoms): 1,725 to 2,177 s each on 16 vCPUs (AMD EPYC)."]}